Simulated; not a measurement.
{"formula": "ZnPdRh2O6", "space_group": "Cmmm", "property": "Bader charges", "method": {"name": "r²SCAN, with Bader's analysis of the density", "program": "our DFT code", "known_error": "In our tests on over 100 crystals, our DFT code's and VASP's mean charges of an element differed by 0.01 e in the median, and by about 0.3 e at most, in perchlorates, where our DFT code's match a calculation with all the electrons."}, "notes": ["Sites are numbered by element in the order of the structure's list, and are given only where an element's atoms differ by 0.05 e or more.", "A Bader charge is not an oxidation state: in a salt it's usually smaller, and in an alloy it also counts how the atoms share the space.", "Our own script averages the atoms' charges, and gives any maximum of the density on a bond between two like atoms of a non-metal or metalloid to those atoms.", "Electrons between the atoms, as in an electride, count as an atom's unless the density has a maximum there.", "The remaining notes are on the crystal's structure and ground state.", "Without a U, r²SCAN can turn an insulating oxide or halide with moments into a metal.", "r²SCAN can give a metal moments that are too large, or that the real one lacks, and can choose the wrong order."], "caution": "The crystal's structure or ground state is in some doubt; see the notes after the results.", "values": {"mean_charges_e": {"Zn": 1.37, "Pd": 1.07, "Rh": 1.6, "O": -0.94}, "charges_of_unlike_sites_e": {"O1": -1.01, "O2": -0.91}, "mean_basin_volumes_Å3": {"Zn": 9.9, "Pd": 14.6, "Rh": 11.3, "O": 10.4}}, "structure": {"cell": {"a": 7.139, "b": 9.954, "c": 3.087}, "sites": [["Zn", "2a", 0, 0, 0], ["Pd", "2b", 0.5, 0, 0], ["Rh", "4f", 0.25, 0.25, 0.5], ["O", "4j", 0, 0.1491, 0.5], ["O", "8p", 0.1972, 0.3666, 0]], "relaxed_in": "r²SCAN", "starting_structure": "a calculated one from the Open Quantum Materials Database"}, "ground_state": {"method": "r²SCAN", "program": "our DFT code", "energy_above_hull_meV_per_atom": 72, "magnetic_order": "ferromagnetic"}, "notes_on_the_results": {"notes": ["The remaining notes are on the crystal's structure and ground state.", "The ground state leaves out spin–orbit coupling, which is strong on Rh, and can change or remove the moments, and with them the order and any gap."]}, "run_times": {"this_property": ["Our DFT code, r²SCAN single point with Bader charges (10 atoms, 832 k-points, spin-polarised): 27 s on 16 vCPUs (AMD EPYC)."]}}